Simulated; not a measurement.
{"material": "amorphous SiO₂/largely crystalline HfO₂ with an oxide layer of 75% Ti and 25% Be", "family": "dipole layers between amorphous silica and largely crystalline hafnia", "design": {"dopant": "Ti", "codopant": "Be", "share": 25}, "added_cations_1e14_per_cm2": {"Be": 1.81, "Ti": 5.44}, "method": "Learned potentials made this structure. NEP89 quenched the two films, and PET-MAD relaxed them, and then, with every mass set to 25 u, melted the middle of the stack at 5000 K, held it at 3200 K for 4.5 ps, cooled it to 1400 K in 9 ps and then to 100 K, and relaxed it. r²SCAN at 500 eV (PAW, Γ point, dipole correction) then relaxed it for up to 12 steps, towards 0.12 eV/Å. Atoms tagged 0 stayed where the potentials put them, and those tagged 2 moved as one body. The undoped stacks' and crystalline oxides' values were calculated beforehand in the DFT code, with the same PAW files. A threshold shift is the vacuum step of a blank, which is the same stack with a layer of HfO₂, less this stack's.", "check_against_measurements": "This method missed its check: for six elements, differences between mean shifts were 0.32 V off, where 0.25 was allowed and predicting no change gives 0.44. That supports a large change's direction, and not its size. The other quantities are unchecked. No measured shift was compared for Be. Measured with Ti alone, in other stacks: about +0.25 V for 1 nm of its oxide (Maeng et al., Applied Physics Letters 96, 082905, 2010).", "limits": "There is no silicon channel, gate metal or fixed charge, and the layer was put at the interface by hand. The potentials have no explicit long-range electrostatics. PET-MAD's energies favour large dipoles more than r²SCAN's do, so it probably exaggerates differences between layers. The slab's free faces can set its gap. The melt's height is fixed by an assumed volume for each oxide, which the added thickness mostly repeats.", "note": "This is one small glass. Its step scatters from glass to glass by 0.6 to 1.2 V, depending on the layer, so only the mean of many is a prediction. A state's shares are as the DFT code divides it among the atoms, and another division would give other shares.", "zero_of_the_shifts": "The blank only adds HfO₂ to HfO₂, which should shift nothing, yet its vacuum step lies 0.26 ± 0.05 V from that of the stack with no layer, for an unknown cause. So the zero of these shifts is unsure by about that much, and those from the blank were mostly more negative than the measured ones. This layer's mean shift is negative from the blank and positive from the stack with no layer, so the calculation doesn't show which way it moves a threshold.", "threshold_shift_of_all_cells_V": {"mean": -0.066, "standard_error": 0.066, "cells": 126, "mean_from_the_stack_with_no_layer": 0.199}, "r2SCAN": {"vacuum_step_hafnia_less_silica_eV": -1.694, "slab_gap_eV": 3.535, "highest_filled_state_shares": {"O": 0.95, "Si": 0.01, "Hf": 0.01, "Be": 0.0, "Ti": 0.03}, "lowest_empty_state_shares": {"O": 0.19, "Si": 0.0, "Hf": 0.03, "Be": 0.0, "Ti": 0.78}, "threshold_shift_V": 0.728, "largest_force_left_eV_per_angstrom": 0.062, "dopants": {"Be": {"effective_coordination_number": 3.41, "oxygen_bond_angstrom": 1.605, "share_of_its_oxygens_on_Si": 0.0, "share_of_its_oxygens_on_Hf": 1.0}, "Ti": {"effective_coordination_number": 4.52, "oxygen_bond_angstrom": 1.868, "share_of_its_oxygens_on_Si": 0.5, "share_of_its_oxygens_on_Hf": 0.54}}, "Si_O_Si_bridges": 42, "oxygens_on_one_Si": 13, "O_O_bonds": 0}, "HSE06_on_that_structure": {"vacuum_step_hafnia_less_silica_eV": -1.804, "slab_gap_eV": 4.85}, "structure_from_the_learned_potentials": {"cell_angstrom": [10.5, 10.5, 28.0], "elements": "O Si Si Si O O O Si O O O O O O O Si O O Si Si O O Si O O Si O O Si O Si O Si O Si O O O Si O O O O O Si Si O O O Si O O O O Si O O Si O O O O O Si O Si O Si Si Si O O O O Hf O O O Hf Hf O Hf O Hf Hf O O Hf O O O O Hf O O O O Hf Hf O O O Hf O O Hf O O O O Hf O Hf Hf O O Hf Hf Hf O O O O O O O O O Hf O O Hf Hf Hf Hf O O O O Hf O O O O O O Be O O O O O O Ti O O Ti Ti Be O O Ti Ti O O Ti", "tags": "0001010110010101001110110111000101111000000100001001010101111010110001011212121111122222121211121222222211212221121212112122121111212212112221111111111111111111111111", "positions_angstrom": [[7.743, 0.365, 5.379], [9.655, 6.299, 7.998], [7.18, 1.645, 6.254], [5.736, 6.63, 13.687], [1.966, 5.513, 5.581], [2.429, 3.402, 9.464], [10.245, 7.582, 7.213], [2.317, 9.718, 10.11], [2.741, 0.79, 10.28], [6.762, 8.245, 5.185], [7.498, 1.3, 7.832], [7.319, 0.328, 12.7], [8.402, 5.485, 7.347], [7.396, 3.19, 12.6], [0.429, 5.288, 7.919], [8.725, 0.281, 13.452], [3.124, 0.401, 6.606], [3.268, 7.054, 7.343], [0.083, 9.379, 11.97], [1.956, 5.677, 11.989], [5.163, 4.151, 11.047], [9.973, 4.476, 5.628], [4.897, 5.744, 10.987], [3.154, 1.043, 15.721], [5.882, 6.712, 7.172], [9.779, 6.628, 11.04], [5.613, 9.285, 11.671], [7.273, 10.226, 9.958], [1.796, 0.036, 7.475], [5.55, 1.588, 6.055], [4.544, 6.226, 7.93], [0.779, 9.53, 10.539], [3.195, 3.532, 8.022], [5.928, 6.397, 12.065], [1.059, 2.764, 12.416], [1.973, 1.77, 13.345], [10.232, 3.139, 13.277], [1.057, 1.199, 8.37], [6.973, 10.341, 8.381], [4.412, 6.795, 5.045], [4.245, 4.676, 7.548], [9.366, 8.758, 5.193], [4.045, 2.17, 8.131], [3.396, 6.046, 11.441], [7.913, 9.271, 5.774], [8.308, 4.665, 5.95], [7.144, 5.593, 5.146], [2.264, 9.379, 8.521], [1.97, 4.094, 12.292], [2.872, 6.86, 5.766], [5.365, 10.351, 8.023], [4.946, 6.352, 9.488], [7.734, 9.245, 7.422], [3.222, 8.819, 11.086], [6.051, 6.814, 5.56], [0.682, 2.252, 10.926], [7.751, 3.126, 5.924], [6.486, 0.079, 11.345], [9.642, 8.061, 11.805], [9.816, 0.283, 12.252], [8.986, 5.555, 11.932], [1.903, 3.441, 7.01], [9.255, 6.7, 9.507], [0.908, 4.65, 6.487], [0.834, 6.166, 10.949], [4.187, 9.1, 12.379], [0.64, 10.018, 6.504], [0.274, 8.526, 6.013], [4.538, 0.976, 7.173], [1.716, 1.937, 9.716], [1.712, 7.989, 5.375], [3.666, 10.271, 13.347], [3.487, 0.177, 18.234], [1.909, 5.71, 21.133], [9.59, 2.073, 18.901], [9.882, 2.214, 20.927], [2.364, 6.07, 16.056], [1.91, 9.21, 21.136], [4.568, 2.144, 18.798], [4.479, 5.835, 18.848], [6.738, 7.671, 14.494], [9.6, 5.576, 18.871], [0.776, 0.556, 15.493], [3.376, 9.209, 22.534], [6.04, 0.466, 21.432], [7.155, 2.217, 21.134], [4.628, 5.715, 20.95], [6.04, 7.464, 21.432], [8.846, 1.389, 14.597], [4.671, 0.463, 22.906], [0.641, 0.573, 19.274], [7.486, 3.966, 22.951], [9.678, 9.146, 18.73], [5.304, 3.968, 19.261], [3.715, 3.669, 16.312], [7.153, 9.216, 21.137], [2.64, 2.481, 18.29], [3.376, 2.208, 22.534], [8.632, 2.214, 22.515], [9.925, 7.464, 22.881], [7.484, 0.467, 22.95], [9.881, 5.713, 20.927], [3.375, 5.709, 22.532], [4.627, 9.214, 20.951], [0.547, 7.296, 19.227], [1.691, 0.667, 17.427], [2.228, 7.458, 22.95], [8.676, 8.292, 16.713], [2.228, 3.959, 22.95], [4.671, 7.46, 22.907], [0.796, 0.459, 21.415], [0.19, 5.61, 17.148], [1.765, 7.357, 17.532], [0.796, 3.959, 21.412], [0.83, 9.215, 17.528], [2.227, 0.459, 22.955], [8.602, 4.508, 13.526], [8.632, 5.713, 22.514], [1.751, 4.057, 17.292], [8.495, 7.441, 19.069], [9.926, 3.961, 22.883], [6.009, 8.964, 17.266], [9.923, 0.464, 22.882], [4.671, 3.963, 22.908], [5.831, 7.395, 19.342], [4.628, 2.216, 20.951], [5.764, 0.6, 19.33], [4.508, 5.891, 14.561], [4.825, 9.314, 18.748], [3.455, 7.798, 18.423], [1.91, 2.208, 21.136], [7.045, 7.33, 17.619], [0.795, 7.46, 21.412], [8.632, 9.214, 22.514], [5.486, 4.32, 15.646], [7.155, 5.714, 21.135], [0.477, 3.989, 19.257], [5.556, 5.893, 17.144], [7.486, 7.464, 22.949], [6.04, 3.965, 21.433], [9.881, 9.214, 20.927], [0.208, 2.313, 17.216], [8.672, 0.344, 18.574], [6.527, 3.223, 16.9], [1.733, 6.458, 13.392], [1.169, 9.261, 13.17], [9.432, 5.358, 16.095], [2.622, 5.429, 18.461], [5.589, 1.416, 11.217], [8.169, 5.53, 17.202], [1.482, 3.371, 15.325], [9.03, 9.351, 14.14], [2.478, 8.616, 15.497], [10.292, 2.348, 15.205], [9.297, 6.251, 14.751], [9.242, 3.862, 15.52], [5.71, 2.907, 12.244], [2.922, 6.99, 14.618], [7.58, 4.063, 17.588], [6.753, 5.2, 14.221], [4.368, 7.836, 13.4], [8.492, 7.888, 14.946], [3.106, 2.53, 14.774], [8.424, 3.742, 18.842], [4.798, 3.028, 13.975], [2.119, 10.168, 14.42]]}, "structure_after_r2SCAN": {"cell_angstrom": [10.5, 10.5, 28.0], "elements": "O Si Si Si O O O Si O O O O O O O Si O O Si Si O O Si O O Si O O Si O Si O Si O Si O O O Si O O O O O Si Si O O O Si O O O O Si O O Si O O O O O Si O Si O Si Si Si O O O O Hf O O O Hf Hf O Hf O Hf Hf O O Hf O O O O Hf O O O O Hf Hf O O O Hf O O Hf O O O O Hf O Hf Hf O O Hf Hf Hf O O O O O O O O O Hf O O Hf Hf Hf Hf O O O O Hf O O O O O O Be O O O O O O Ti O O Ti Ti Be O O Ti Ti O O Ti", "tags": "0001010110010101001110110111000101111000000100001001010101111010110001011212121111122222121211121222222211212221121212112122121111212212112221111111111111111111111111", "positions_angstrom": [[7.743, 0.365, 5.379], [9.655, 6.299, 7.998], [7.18, 1.645, 6.254], [5.374, 6.555, 13.706], [1.966, 5.513, 5.581], [2.418, 3.375, 9.472], [10.245, 7.582, 7.213], [2.066, 9.691, 10.102], [2.531, 0.743, 10.386], [6.762, 8.245, 5.185], [7.498, 1.3, 7.832], [6.856, 0.086, 12.7], [8.402, 5.485, 7.347], [7.029, 3.027, 12.602], [0.429, 5.288, 7.919], [8.316, 0.102, 13.34], [3.124, 0.401, 6.606], [3.268, 7.054, 7.343], [-0.241, 9.371, 11.796], [1.722, 5.644, 11.965], [4.968, 4.108, 11.0], [9.973, 4.476, 5.628], [4.698, 5.7, 10.969], [2.754, 1.079, 15.577], [5.882, 6.712, 7.172], [9.548, 6.532, 11.006], [5.217, 9.211, 11.383], [7.163, 10.2, 9.974], [1.796, 0.036, 7.475], [5.55, 1.588, 6.055], [4.544, 6.226, 7.93], [0.475, 9.563, 10.37], [3.195, 3.532, 8.022], [5.667, 6.362, 12.094], [0.712, 2.773, 12.357], [1.575, 1.716, 13.259], [9.83, 3.052, 13.159], [1.057, 1.199, 8.37], [6.973, 10.341, 8.381], [4.412, 6.795, 5.045], [4.245, 4.676, 7.548], [9.366, 8.758, 5.193], [4.045, 2.17, 8.131], [3.164, 5.926, 11.366], [7.913, 9.271, 5.774], [8.308, 4.665, 5.95], [7.144, 5.593, 5.146], [2.264, 9.379, 8.521], [1.667, 4.091, 12.441], [2.872, 6.86, 5.766], [5.365, 10.351, 8.023], [4.858, 6.356, 9.504], [7.734, 9.245, 7.422], [2.805, 8.687, 11.117], [6.051, 6.814, 5.56], [0.492, 2.326, 10.823], [7.751, 3.126, 5.924], [6.173, -0.016, 11.241], [9.438, 7.98, 11.724], [9.335, 0.179, 12.079], [8.675, 5.495, 11.871], [1.903, 3.441, 7.01], [9.122, 6.686, 9.459], [0.908, 4.65, 6.487], [0.576, 5.991, 10.906], [3.894, 9.034, 12.282], [0.64, 10.018, 6.504], [0.274, 8.526, 6.013], [4.538, 0.976, 7.173], [1.635, 1.948, 9.724], [1.712, 7.989, 5.375], [3.411, 10.267, 13.196], [3.014, 0.022, 18.003], [1.322, 5.566, 21.034], [9.066, 1.888, 18.8], [9.295, 2.071, 20.827], [1.812, 6.166, 15.928], [1.323, 9.066, 21.036], [4.193, 2.06, 18.536], [3.92, 5.716, 18.768], [6.358, 7.5, 14.677], [8.992, 5.393, 18.781], [0.378, 0.5, 15.393], [2.789, 9.065, 22.434], [5.453, 0.322, 21.332], [6.568, 2.073, 21.034], [4.04, 5.571, 20.85], [5.453, 7.32, 21.332], [8.44, 1.224, 14.469], [4.084, 0.319, 22.806], [0.124, 0.44, 19.156], [6.899, 3.822, 22.851], [9.131, 8.961, 18.601], [4.779, 3.869, 19.216], [3.183, 3.724, 16.167], [6.566, 9.072, 21.037], [2.204, 2.346, 18.137], [2.788, 2.065, 22.434], [8.045, 2.07, 22.415], [9.338, 7.32, 22.781], [6.897, 0.323, 22.85], [9.294, 5.569, 20.827], [2.788, 5.565, 22.432], [4.04, 9.071, 20.851], [-0.054, 7.146, 19.154], [1.206, 0.511, 17.316], [1.64, 7.315, 22.85], [8.242, 8.162, 16.691], [1.641, 3.815, 22.85], [4.084, 7.317, 22.807], [0.209, 0.315, 21.315], [-0.388, 5.422, 17.082], [1.217, 7.193, 17.534], [0.209, 3.815, 21.312], [0.331, 9.054, 17.423], [1.64, 0.315, 22.855], [8.212, 4.408, 13.436], [8.045, 5.569, 22.414], [1.19, 3.886, 17.245], [7.915, 7.253, 18.95], [9.339, 3.817, 22.783], [5.49, 8.838, 17.172], [9.336, 0.32, 22.782], [4.084, 3.819, 22.808], [5.294, 7.248, 19.224], [4.041, 2.072, 20.851], [5.228, 0.474, 19.221], [4.097, 5.855, 14.539], [4.297, 9.19, 18.648], [2.91, 7.667, 18.393], [1.323, 2.064, 21.036], [6.484, 7.191, 17.467], [0.208, 7.316, 21.312], [8.044, 9.07, 22.414], [5.018, 4.227, 15.564], [6.568, 5.571, 21.035], [-0.082, 3.824, 19.162], [5.004, 5.752, 17.07], [6.899, 7.32, 22.849], [5.453, 3.821, 21.333], [9.294, 9.07, 20.827], [-0.307, 2.168, 17.124], [8.142, 0.173, 18.476], [5.756, 2.979, 17.016], [1.48, 6.594, 13.251], [0.831, 9.381, 13.006], [8.871, 5.142, 16.033], [2.056, 5.308, 18.349], [5.33, 1.354, 11.106], [7.553, 5.285, 17.104], [0.956, 3.304, 15.261], [8.681, 9.186, 14.035], [2.205, 8.752, 15.293], [9.852, 2.19, 15.116], [8.855, 6.093, 14.716], [8.706, 3.683, 15.404], [5.353, 2.807, 12.191], [2.571, 7.073, 14.584], [6.915, 3.845, 17.606], [6.326, 5.075, 14.181], [4.138, 7.833, 13.367], [8.145, 7.764, 14.928], [2.646, 2.575, 14.679], [7.848, 3.535, 18.779], [4.382, 2.985, 13.905], [1.84, 10.238, 14.227]]}, "run_times": ["melt and quench of 2 cells with the learned potential PET-MAD, 64 runs (166 atoms): 2,324 to 5,666 s each on 4 vCPUs (AMD EPYC, Intel Xeon).", "r²SCAN relaxation, 128 runs (166 atoms): 115 to 806 s each on 16 vCPUs (AMD EPYC, Intel Xeon).", "HSE06 single point, 4 runs (166 atoms): 637 to 804 s each on 16 vCPUs (AMD EPYC, Intel Xeon)."]}